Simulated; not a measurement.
{"formula": "Ba3CaSi2O8", "space_group": "P-3m1", "property": "band gap under pressure", "method": {"name": "r²SCAN, from cells of slightly less and more volume with the shape and atoms relaxed, at 0 K", "program": "dft", "known_error": "In our tests of r²SCAN on nine mostly stiff crystals without moments, the gap's dE/d ln V was on average 1.0 eV from the measured one and its dE/dP 7 meV per GPa, though a soft crystal's error per GPa can be many times that."}, "notes": ["The remaining notes are on the crystal's structure and ground state.", "The gap in r²SCAN is typically 20 to 30% too narrow, by our tests."], "caution": "Some of these results are doubtful; see the notes after them.", "structure": {"cell": {"a": 5.778, "c": 7.388}, "sites": [["Ba", "1a", 0, 0, 0], ["Ba", "2d", "1/3", "2/3", 0.3289], ["Ca", "1b", 0, 0, 0.5], ["Si", "2d", "1/3", "2/3", 0.7778], ["O", "2d", "1/3", "2/3", 0.9949], ["O", "6i", 0.1808, 0.8192, 0.6931]], "relaxed_in": "r²SCAN", "starting_structure": "a calculated one, made by putting other elements into a structure from the Materials Project or the Crystallography Open Database and relaxing it with the learned potential PET-OMat"}, "values": {"gap_slope_with_pressure_meV_per_GPa": null, "gap_slope_with_log_volume_eV": null, "least_direct_gap_slope_with_log_volume_eV": null, "hydrostatic_bulk_modulus_GPa": 91.0}, "ground_state": {"method": "r²SCAN", "program": "dft", "energy_above_hull_meV_per_atom": 0, "band_gap_eV": 5.48, "magnetic_order": "none"}, "notes_on_the_results": {"notes": ["With 2% less and more volume (steps of 0.02 in ln V), and the shape and atoms relaxed, the pressure changes by +1.90 and −1.74 GPa, which is a bulk modulus of 91.0 GPa. Each 1% of volume changes a by 0.35% and c by 0.29%.", "The r²SCAN gap changes by +69 meV when squeezed and by −98 meV when stretched. Those make no single slope. The squeezed side alone gives a dE/d ln V of −3.45 eV and the stretched side −4.91, and neither counts as a result.", "The least direct gap changes by +66 meV when squeezed and by −96 meV when stretched. Those make no single slope. The squeezed side alone gives a dE/d ln V of −3.32 eV and the stretched side −4.78, and neither counts as a result."]}, "run_times": {"this_property": ["r²SCAN relaxation in a fixed cell, 5 runs (14 atoms, 240 k-points): from 5 s (1 step) to 11 s (6 steps) on 16 vCPUs (AMD EPYC), summing to 43 s.", "r²SCAN single point with band energies, 3 runs (14 atoms, 48 k-points, bands at 36 k-points): 10 to 11 s each on 4 vCPUs (AMD EPYC), summing to 32 s.", "Together these used 14 vCPU-minutes."]}}